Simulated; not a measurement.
{"formula": "Nd2O2Te", "space_group": "I4/mmm", "property": "effective masses", "method": {"name": "r²SCAN without spin–orbit coupling or phonons, as the bare bands' conductivity masses, averaged over each edge's carriers at 300 K", "program": "Our DFT code and BoltzTraP2 26.3.1"}, "notes": ["A carrier's mass is the harmonic mean over directions.", "The distance to the next band is the least at one k-point, among the states within 0.1 eV of the edge.", "Spin–orbit coupling on its heavy atoms can change the masses markedly.", "Real 4f levels, which are left out, can lie within the gap, and then take the place of a band edge.", "Coordinates of k are in the reciprocal axes of the conventional cell.", "The remaining notes are on the crystal's structure and ground state.", "Nd is calculated as trivalent, with its 4f electrons held in the core, so their moment and levels are left out. Its PAW file is pslibrary's, regenerated with an added f projector that was set by agreement with VASP.", "The gap in r²SCAN is typically 20 to 30% too narrow, by our tests.", "With spin–orbit coupling a gap in r²SCAN is usually too narrow, so it needn't be nearer the real one than the gap without.", "The ground state's values with spin–orbit coupling are our DFT code's without it, plus the changes that VASP finds in r²SCAN, since our DFT code can't add it with our PAW files that hold 4f electrons in the core."], "caution": "Some of these results are doubtful; see the notes after them.", "values": {"electron_mass_mₑ": 3.3, "electron_masses_by_direction_mₑ": {"in the ab plane": 2.5, "along c": 10}, "electron_density_of_states_mass_mₑ": 7.0, "effective_density_of_conduction_states_at_300_K_per_cm3": 4.6e+20, "conduction_bottom_at": "near k = (0.44, 0.44, 0.92)", "distance_to_the_next_conduction_band_eV": 1.17, "hole_mass_mₑ": 0.52, "hole_masses_by_direction_mₑ": {"in the ab plane": 0.37, "along c": 2.8}, "hole_density_of_states_mass_mₑ": 2.7, "effective_density_of_valence_states_at_300_K_per_cm3": 1.1e+20, "valence_top_at": "near k = (0.38, 0, 0)", "distance_to_the_next_valence_band_eV": 0.91}, "structure": {"cell": {"a": 4.061, "c": 12.943}, "sites": [["Nd", "4e", 0, 0, 0.34], ["O", "4d", 0, 0.5, 0.25], ["Te", "2a", 0, 0, 0]], "relaxed_in": "r²SCAN", "starting_structure": "a measured one from the Crystallography Open Database"}, "ground_state": {"method": "r²SCAN", "program": "our DFT code", "energy_above_hull_meV_per_atom": 0, "magnetic_order_without_4f_moments": "none"}, "notes_on_the_results": {"notes": ["HSE06 puts the conduction bottom at zone-boundary point k = (0.5, 0.5, 0), so the electrons' masses may differ from these.", "The remaining notes are on the crystal's structure and ground state.", "The ground state's band edges weren't searched for again with spin–orbit coupling, so its gap with that may be too wide."], "on_the_method": {"known_error": "We have no test on bands as narrow as its electrons', whose masses depend strongly on the functional, and whose real carriers often hop as small polarons."}}, "run_times": {"this_property": ["Our DFT code, r²SCAN single point with band energies, 7 runs (5 atoms, 100 k-points): from 6 s (bands at 60 k-points) to 17 s (bands at 271 k-points) on 4 vCPUs (AMD EPYC), summing to 75 s.", "BoltzTraP2, band interpolation and Boltzmann transport (5 atoms, 3 bands, 799 irreducible k-points): 28 s on 4 vCPUs (AMD EPYC).", "Together these used 6.9 vCPU-minutes."]}}